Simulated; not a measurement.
{"formula": "BaSnI4", "space_group": "C2/m", "property": "orbital make-up of the electronic states", "method": {"name": "r²SCAN+rVV10, with Löwdin's projections of the states", "program": "our DFT code", "known_error": "In our tests on 61 crystals, our DFT code and VASP agreed within 0.05 eV on a centre and 1 point on a share nine times in ten, but another choice of orbitals often changes a share by 10 to 60% of itself, and typically moves a centre by 0.1 eV, or by 0.3 for an early metal's d and 0.7 for a metal's p."}, "notes": ["Our DFT code projects the states on free atoms' orbitals, made orthogonal by Löwdin's method, and our own script averages over energy, so counts and shares are approximate.", "A shell's centre is the mean energy of the middle 80% of its filled states, over all its element's atoms, and its marks are the means around their 10% and 90% points. Its count includes its share of the bonds, so a formally empty shell has one too.", "Energies are from the valence-band top, and states are counted down to −17 eV. A shell may have gaps between its marks, so its centre is a mean and needn't be a level. Weight in a distant band can pull a mark far out, and the centre too.", "The shares of the highest filled and the lowest empty state are means over any states that are degenerate with them. Those within 0.3 eV can differ, since a flatter band nearby can outweigh that state.", "The rest of the states lies in shells that aren't named, such as most elements' outer s, or in no orbital, as between the atoms. Most metals' empty p shells aren't projected on, so their neighbours' counts and shares take in part of that weight.", "The empty d shell of Ba is projected on for the shares, and not for the counts.", "The d shell of Ba is wide enough to take in part of the neighbours' states, so its weight in the filled states can be too high.", "These states are calculated without spin–orbit coupling, which would split Ba 5p, I 5p and Sn 5p.", "The remaining notes are on the crystal's structure and ground state.", "The gap of a halide in r²SCAN+rVV10 is typically 25 to 35% too narrow, by our tests.", "With spin–orbit coupling a gap in r²SCAN+rVV10 is usually too narrow, so it needn't be nearer the real one than the gap without."], "values": {"filled_shells": {"Ba 5p": {"electrons_per_atom": 6.0, "centre_eV": -12.67, "lower_mark_eV": -13.1, "upper_mark_eV": -11.6}, "Sn 5s": {"electrons_per_atom": 2.0, "centre_eV": -5.25, "lower_mark_eV": -7.3, "upper_mark_eV": -0.2}, "Sn 5p": {"electrons_per_atom": 1.7, "centre_eV": null, "lower_mark_eV": null, "upper_mark_eV": -1.9}, "I 5p": {"electrons_per_atom": 5.5, "centre_eV": -1.72, "lower_mark_eV": -2.9, "upper_mark_eV": -0.8}}, "shares_within_0.3_eV_of_the_valence_band_top_percent": {"I 5p": 72, "Sn 5s": 23, "Ba 5d": 4, "the rest": 1}, "shares_within_0.3_eV_of_the_conduction_band_bottom_percent": {"Sn 5p": 75, "I 5p": 13, "Ba 5d": 1, "the rest": 11}, "shares_of_the_highest_filled_state_percent": {"I 5p": 74, "Sn 5s": 23, "Ba 5d": 1, "the rest": 1}, "shares_of_the_lowest_empty_state_percent": {"Sn 5p": 79, "I 5p": 10, "the rest": 12}}, "structure": {"cell": {"a": 16.257, "b": 4.757, "c": 8.39, "beta": 121.74}, "sites": [["Ba", "2a", 0, 0, 0], ["Sn", "2d", 0, 0.5, 0.5], ["I", "4i", 0.1299, 0, 0.4839], ["I", "4i", 0.3675, 0, 0.0565]], "relaxed_in": "r²SCAN+rVV10", "starting_structure": "a calculated one from the Alexandria database"}, "ground_state": {"method": "r²SCAN+rVV10", "program": "our DFT code", "energy_above_hull_meV_per_atom": 66, "magnetic_order": "none"}, "notes_on_the_results": {"notes": ["Part of Sn 5p lies far down, among the s bands, which pull its lower mark down to −10.6 eV, and can pull its centre too, which comes out at −3.31 eV, so neither is given as a value.", "The highest energy at which Ba 5p holds most of the states is −12.55 eV, and the next band begins 0.15 eV above that."]}, "run_times": {"this_property": ["Our DFT code, r²SCAN+rVV10 single point with density of states, 2 runs (6 atoms, 144 k-points, 1,352-point k-mesh for the density of states): 36 to 38 s each on 16 vCPUs (Intel Xeon).", "Of these, the runs added for the analysis of the shells (methods run: r²SCAN+rVV10) used 10 vCPU-minutes.", "Of these, the runs added for the analysis of the band edges (methods run: r²SCAN+rVV10) used 9.6 vCPU-minutes.", "A calculation may also rest on runs that weren't added for it."]}}